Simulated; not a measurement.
{"material": "Ag(111) on La₂SiO₅(100) (X1 oxyorthosilicate structure)", "family": "metal films on oxides and halides", "design": {"metal": "Ag(111)", "substrate": "La2SiO5(100)"}, "interface": "Ag(111) on La₂SiO₅(100) (X1 oxyorthosilicate structure)", "metal_structure": "fcc", "model": "A clean film on a clean face, at 0 K. It is strained to a common cell with at least six of its atoms to a layer, and never to a smaller one or a multiple of that, even where the two lattices match, so it usually meets the face at many different sites. The work of adhesion is the work to part them, or twice the metal's surface energy if that is less. The contact angle follows from it by the Young–Dupré equation.", "method": "r²SCAN+rVV10 with PAW at 450 eV, in the DFT code. The learned potential PET-MAD searched for the face's reconstruction and the film's placing, and DFT relaxed the lowest that it found, with the ceramic's lower half held and the film's outer layers rigid. There is no dipole correction. Each material's crystal and surface energy, and an insulator's band edges, were calculated once beforehand, and aren't among this design's timed runs.", "check_against_measurements": {"summary": "The work of adhesion was compared with published wetting, mostly read at second hand (Harding 1970, Ogino 1973, Li 1992, Gladkikh 2015, and others). Nearly all is of liquid drops, whose works were divided by 0.78, the median ratio of the liquids' measured tensions to the calculated surface energies. On 46 pairs, changes were 0.73 J/m² off, against 0.84 for predicting none, but changes of substrate alone were no better than predicting none, and Fe, Co and Ni on silica came out about 1 J/m² too low. So the least change is supported only for a change of metal. A single contact angle, fitted to all pairs, does better, at 0.60. Pairs that reacted in the laboratory were left out, though some are allowed here, such as Ti on MgO. The angle was not scored, and the height and the barrier are unchecked. Three pairs that were found later, on Y₂O₃ and BaTiO₃, were missed by 0.4 to 0.6 J/m², and leave those figures nearly as they are. Only 16 of the listed crystals were compared, so the rest are unchecked, as are films of Sb, Bi and compounds.", "properties": {"work of adhesion": {"bar": "missed, with an error in a change of 0.73 J/m² where at most 0.45 was allowed, and 73% of signs right where 80% were needed", "least_change_taken_as_resolved": "0.8 J/m²"}}, "failed": {"a work of adhesion's change between two substrates": "an error in a change of 0.68 J/m², against a bar of 0.45 and 0.60 for predicting no change"}}, "work_of_adhesion_J_per_m2": 0.77, "work_to_part_J_per_m2": 0.77, "work_to_part_before_sides_relax_J_per_m2": 0.94, "work_to_part_by_PET_MAD_J_per_m2": 0.45, "given_back_as_sides_relax_J_per_m2": {"film": 0.07, "ceramic": 0.1}, "contact_angle_degrees": 112, "metal_surface_energy_J_per_m2": 1.24, "ceramic_surface_energy_mean_of_both_faces_J_per_m2": 1.08, "first_layer_above_highest_ceramic_atom_angstrom": 2.59, "first_layer_to_nearest_ceramic_atom": {"Ag–O": {"least_angstrom": 2.4, "mean_angstrom": 3.14, "film_atoms": 15, "film_atoms_near_the_least": 4, "near_means_within_angstrom": 0.35}, "Ag–La": {"least_angstrom": 3.1, "mean_angstrom": 3.58, "film_atoms": 15, "film_atoms_near_the_least": 5, "near_means_within_angstrom": 0.35}, "Ag–Si": {"least_angstrom": 3.47, "mean_angstrom": 4.01, "film_atoms": 15, "film_atoms_near_the_least": 7, "near_means_within_angstrom": 0.35}}, "in_the_top_angstrom_of_a_cell_of_the_bare_face": "6 O, 2 La and 2 Si", "area_angstrom2": 104.9, "film_principal_strains": [-0.0032, -0.024], "angle_as_laid_between_film_shortest_in_plane_bond_and_face_shortest_repeat_degrees": 0.0, "k_mesh": [3, 3, 1], "electron_barrier_with_HSE06_edges_eV": 3.04, "ceramic_HSE06_gap_on_its_mesh_eV": 6.28, "barrier_range_over_the_middle_atoms_eV": 0.75, "barrier_definition": "The bulk's HSE06 conduction edge, lined up on the electrostatic potential at the slab's middle atoms, less the slab's r²SCAN+rVV10 Fermi level. The range is the span of those atoms' line-ups. That span is between single sites of a thin, relaxed slab, and isn't the mean's error. In 173 test designs the innermost atoms alone moved the mean by at most about 0.25 eV.", "bulk_HSE06_and_r2SCAN_edges_seconds_on_16_CPUs": 377, "crystals": ["La₂SiO₅ is indexed in P21/c, with a = 9.288 Å, b = 7.463 Å, c = 7.031 Å, β = 108.5°, as DFT relaxed it. It started from the Materials Project's entry mp-5152, which PET-MAD relaxed first."], "structure_relaxed_by_PET_MAD": {"cell_angstrom": [[-7.463, 7.031, 0.0], [-7.463, -7.031, 0.0], [0.0, 0.0, 27.71]], "elements": ["O", "O", "O", "O", "La", "La", "La", "La", "O", "O", "O", "O", "Si", "Si", "Si", "Si", "O", "O", "O", "O", "O", "O", "O", "O", "O", "O", "O", "O", "La", "La", "La", "La", "La", "La", "La", "La", "O", "O", "O", "O", "O", "O", "O", "O", "O", "O", "O", "O", "Si", "Si", "Si", "Si", "O", "O", "O", "O", "La", "La", "La", "La", "O", "O", "O", "O", "Ag", "Ag", "Ag", "Ag", "Ag", "Ag", "Ag", "Ag", "Ag", "Ag", "Ag", "Ag", "Ag", "Ag", "Ag", "Ag", "Ag", "Ag", "Ag", "Ag", "Ag", "Ag", "Ag", "Ag", "Ag", "Ag", "Ag", "Ag", "Ag", "Ag", "Ag", "Ag", "Ag", "Ag", "Ag", "Ag", "Ag", "Ag", "Ag", "Ag", "Ag", "Ag", "Ag", "Ag", "Ag", "Ag", "Ag", "Ag", "Ag", "Ag", "Ag", "Ag", "Ag", "Ag", "Ag", "Ag", "Ag", "Ag", "Ag", "Ag"], "positions_angstrom": [[-9.522, -3.655, 5.5], [-9.522, 3.376, 5.5], [-9.131, -0.139, 5.501], [-1.668, -0.139, 5.501], [-4.406, 3.272, 5.561], [-4.406, -3.76, 5.561], [-14.246, -0.244, 5.561], [-6.784, -0.244, 5.561], [-11.643, -1.433, 5.518], [-4.18, -1.433, 5.518], [-7.01, 2.082, 5.517], [-7.01, -4.949, 5.517], [-8.054, -3.838, 6.141], [-8.054, 3.194, 6.141], [-10.6, -0.322, 6.142], [-3.137, -0.322, 6.142], [-4.153, 1.001, 6.192], [-11.616, 1.001, 6.192], [-7.038, 4.517, 6.192], [-7.038, -2.514, 6.192], [-8.333, -4.089, 7.774], [-8.333, 2.943, 7.774], [-10.321, -0.572, 7.774], [-2.858, -0.572, 7.774], [-14.023, -0.21, 7.823], [-6.56, -0.21, 7.823], [-4.633, 3.306, 7.822], [-4.633, -3.725, 7.822], [-4.654, 0.99, 8.697], [-12.117, 0.99, 8.697], [-6.54, 4.506, 8.697], [-6.54, -2.526, 8.697], [-0.94, 0.763, 9.006], [-8.41, 0.773, 9.0], [-10.248, -2.75, 8.993], [-10.254, 4.282, 9.011], [-2.828, 1.946, 9.814], [-10.295, 1.962, 9.827], [-8.366, -1.554, 9.807], [-8.366, 5.46, 9.834], [-12.169, -1.268, 9.916], [-4.688, -1.259, 9.939], [-6.51, 2.276, 9.943], [-6.488, -4.795, 9.911], [-7.888, -6.271, 11.486], [-7.914, 0.756, 11.459], [-10.748, -2.755, 11.456], [-3.279, -2.744, 11.494], [-11.798, -1.466, 11.533], [-4.312, -1.437, 11.558], [-6.879, 2.056, 11.557], [-6.872, -4.953, 11.53], [-7.946, -3.788, 11.95], [-7.932, 3.202, 12.086], [-10.757, -0.292, 12.012], [-3.246, -0.28, 12.033], [-8.244, -1.491, 12.14], [-8.246, 5.529, 12.159], [-2.946, 2.033, 12.144], [-10.451, 2.017, 12.158], [-5.727, 5.377, 12.333], [-5.709, -1.571, 12.358], [-5.479, 1.874, 12.344], [-12.947, 1.98, 12.35], [-20.509, 1.556, 14.779], [-18.03, 0.118, 15.032], [-23.01, 5.767, 15.232], [-20.503, 4.394, 14.768], [-23.008, 0.154, 15.094], [-20.534, -1.295, 14.804], [-18.027, -2.689, 15.046], [-23.015, 2.964, 14.93], [-25.47, -1.256, 15.014], [-23.023, -2.703, 15.15], [-20.514, -4.117, 14.814], [-25.472, 1.547, 15.236], [-18.034, 2.968, 15.173], [-23.032, -5.506, 15.039], [-27.973, 0.137, 14.943], [-21.335, 2.951, 17.269], [-18.896, 1.532, 17.444], [-16.395, 0.145, 17.51], [-21.329, 5.753, 17.45], [-23.801, 1.549, 17.509], [-21.315, 0.132, 17.347], [-18.876, -1.272, 17.41], [-23.844, 4.33, 17.494], [-26.341, 0.126, 17.478], [-23.844, -1.266, 17.492], [-21.321, -2.674, 17.376], [-26.358, 2.958, 17.477], [-26.352, -2.668, 17.449], [-23.832, -4.088, 17.521], [-21.348, -5.486, 17.379], [-22.21, 4.351, 19.858], [-19.722, 2.945, 19.858], [-17.234, 1.539, 19.858], [-14.747, 0.133, 19.858], [-24.697, 2.945, 19.858], [-22.21, 1.539, 19.858], [-19.722, 0.133, 19.858], [-17.234, -1.274, 19.858], [-27.185, 1.539, 19.858], [-24.697, 0.133, 19.858], [-22.21, -1.274, 19.858], [-19.722, -2.68, 19.858], [-27.185, -1.274, 19.858], [-24.697, -2.68, 19.858], [-22.21, -4.086, 19.858], [-20.551, 1.539, 22.21], [-18.064, 0.133, 22.21], [-23.039, 5.758, 22.21], [-20.551, 4.351, 22.21], [-23.039, 0.133, 22.21], [-20.551, -1.274, 22.21], [-18.064, -2.68, 22.21], [-23.039, 2.945, 22.21], [-25.527, -1.274, 22.21], [-23.039, -2.68, 22.21], [-20.551, -4.086, 22.21], [-25.527, 1.539, 22.21], [-18.064, 2.945, 22.21], [-23.039, -5.492, 22.21], [-28.014, 0.133, 22.21]]}, "structure_relaxed_by_DFT": {"cell_angstrom": [[-7.463, 7.031, 0.0], [-7.463, -7.031, 0.0], [0.0, 0.0, 27.71]], "elements": ["O", "O", "O", "O", "La", "La", "La", "La", "O", "O", "O", "O", "Si", "Si", "Si", "Si", "O", "O", "O", "O", "O", "O", "O", "O", "O", "O", "O", "O", "La", "La", "La", "La", "La", "La", "La", "La", "O", "O", "O", "O", "O", "O", "O", "O", "O", "O", "O", "O", "Si", "Si", "Si", "Si", "O", "O", "O", "O", "La", "La", "La", "La", "O", "O", "O", "O", "Ag", "Ag", "Ag", "Ag", "Ag", "Ag", "Ag", "Ag", "Ag", "Ag", "Ag", "Ag", "Ag", "Ag", "Ag", "Ag", "Ag", "Ag", "Ag", "Ag", "Ag", "Ag", "Ag", "Ag", "Ag", "Ag", "Ag", "Ag", "Ag", "Ag", "Ag", "Ag", "Ag", "Ag", "Ag", "Ag", "Ag", "Ag", "Ag", "Ag", "Ag", "Ag", "Ag", "Ag", "Ag", "Ag", "Ag", "Ag", "Ag", "Ag", "Ag", "Ag", "Ag", "Ag", "Ag", "Ag", "Ag", "Ag", "Ag", "Ag"], "positions_angstrom": [[-9.522, -3.655, 5.5], [-9.522, 3.376, 5.5], [-9.131, -0.139, 5.501], [-1.668, -0.139, 5.501], [-4.406, 3.272, 5.561], [-4.406, -3.76, 5.561], [-14.246, -0.244, 5.561], [-6.784, -0.244, 5.561], [-11.643, -1.433, 5.518], [-4.18, -1.433, 5.518], [-7.01, 2.082, 5.517], [-7.01, -4.949, 5.517], [-8.054, -3.838, 6.141], [-8.054, 3.194, 6.141], [-10.6, -0.322, 6.142], [-3.137, -0.322, 6.142], [-4.153, 1.001, 6.192], [-11.616, 1.001, 6.192], [-7.038, 4.517, 6.192], [-7.038, -2.514, 6.192], [-8.333, -4.089, 7.774], [-8.333, 2.943, 7.774], [-10.321, -0.572, 7.774], [-2.858, -0.572, 7.774], [-14.023, -0.21, 7.823], [-6.56, -0.21, 7.823], [-4.633, 3.306, 7.822], [-4.633, -3.725, 7.822], [-4.654, 0.99, 8.697], [-12.117, 0.99, 8.697], [-6.54, 4.506, 8.697], [-6.54, -2.526, 8.697], [-0.934, 0.763, 8.98], [-8.403, 0.772, 8.98], [-10.253, -2.749, 8.972], [-10.26, 4.283, 8.988], [-2.825, 1.953, 9.803], [-10.295, 1.968, 9.82], [-8.366, -1.545, 9.8], [-8.367, 5.47, 9.824], [-12.184, -1.255, 9.937], [-4.7, -1.253, 9.952], [-6.501, 2.284, 9.959], [-6.474, -4.788, 9.93], [-7.889, -6.264, 11.496], [-7.913, 0.764, 11.473], [-10.751, -2.755, 11.455], [-3.286, -2.741, 11.505], [-11.799, -1.468, 11.546], [-4.318, -1.436, 11.568], [-6.874, 2.06, 11.57], [-6.868, -4.95, 11.544], [-7.933, -3.784, 11.979], [-7.918, 3.206, 12.121], [-10.763, -0.299, 12.046], [-3.261, -0.278, 12.058], [-8.242, -1.487, 12.114], [-8.234, 5.533, 12.132], [-2.939, 2.03, 12.114], [-10.452, 2.014, 12.132], [-5.714, 5.372, 12.376], [-5.71, -1.568, 12.385], [-5.478, 1.884, 12.373], [-12.954, 1.979, 12.391], [-20.516, 1.55, 14.751], [-18.038, 0.113, 15.004], [-23.024, 5.766, 15.218], [-20.513, 4.394, 14.724], [-23.018, 0.151, 15.072], [-20.544, -1.304, 14.782], [-18.036, -2.7, 15.033], [-23.031, 2.962, 14.895], [-25.481, -1.256, 14.983], [-23.038, -2.711, 15.119], [-20.52, -4.127, 14.778], [-25.476, 1.534, 15.213], [-18.043, 2.973, 15.149], [-23.05, -5.51, 15.017], [-27.99, 0.132, 14.924], [-21.337, 2.959, 17.209], [-18.904, 1.532, 17.374], [-16.403, 0.149, 17.448], [-21.33, 5.755, 17.386], [-23.795, 1.55, 17.44], [-21.317, 0.135, 17.292], [-18.883, -1.271, 17.35], [-23.848, 4.325, 17.429], [-26.349, 0.123, 17.412], [-23.846, -1.264, 17.425], [-21.327, -2.674, 17.312], [-26.368, 2.958, 17.411], [-26.358, -2.663, 17.383], [-23.834, -4.088, 17.453], [-21.353, -5.484, 17.316], [-22.201, 4.354, 19.754], [-19.714, 2.948, 19.754], [-17.226, 1.542, 19.754], [-14.738, 0.135, 19.754], [-24.689, 2.948, 19.754], [-22.201, 1.542, 19.754], [-19.714, 0.135, 19.754], [-17.226, -1.271, 19.754], [-27.176, 1.542, 19.754], [-24.689, 0.135, 19.754], [-22.201, -1.271, 19.754], [-19.714, -2.677, 19.754], [-27.176, -1.271, 19.754], [-24.689, -2.677, 19.754], [-22.201, -4.083, 19.754], [-20.543, 1.542, 22.107], [-18.055, 0.136, 22.107], [-23.03, 5.76, 22.107], [-20.543, 4.354, 22.107], [-23.03, 0.136, 22.107], [-20.543, -1.271, 22.107], [-18.055, -2.677, 22.107], [-23.03, 2.948, 22.107], [-25.518, -1.271, 22.107], [-23.03, -2.677, 22.107], [-20.543, -4.083, 22.107], [-25.518, 1.542, 22.107], [-18.055, 2.948, 22.107], [-23.03, -5.49, 22.107], [-28.006, 0.136, 22.107]]}, "notes_on_the_results": {"warnings": ["The ceramic's top, from which the height is taken, is at its highest O, and 0.20 Å above the bare face's. Of the atoms in its outer 1 Å, 4 of 12 O have risen by 0.19 to 0.20 Å and 1 of 12 O has sunk by 0.15 Å. The rest have kept their heights within 0.1 Å."]}, "run_times": ["search of a film's placings with PET-MAD (124 atoms): 84 s on 16 vCPUs (Intel Xeon).", "r²SCAN+rVV10 relaxation of a slab, 5 runs (60 to 124 atoms): 85 to 681 s each on 16 vCPUs (AMD EPYC, Intel Xeon).", "r²SCAN+rVV10 levels of a slab (124 atoms): 195 s on 16 vCPUs (AMD EPYC)."]}